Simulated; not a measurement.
{"formula": "BaYS2F", "space_group": "P4/mmm", "property": "Seebeck coefficient against doping and temperature", "of": {"carriers": "holes"}, "method": {"name": "Boltzmann equation at a constant relaxation time, on HSE06's bands with spin–orbit coupling, as our own script fitted them to its levels and r²SCAN's", "program": "The DFT code and BoltzTraP2 26.3.1", "known_error": "In our only tests with gaps over 1 eV in r²SCAN, on three oxides and TiCoSb, whose gaps reach 2.2 eV, it fell short of all 14 measured coefficients, typically by a third."}, "notes": ["BoltzTraP2 interpolated the bands from 155 k-points that symmetry leaves distinct, and misses further points near the edges by about 1 meV.", "Each mass is that of one parabolic band with as many holes and the same conductivity or Seebeck coefficient.", "The values without an axis are for grains of all orientations side by side.", "While one sign of carrier conducts, the coefficient depends on how the relaxation time changes with energy, and not on its length. The second set of values has scattering in proportion to the density of states, which in doped crystals missed measurements by more, nearly always falling short, and sometimes had the wrong sign.", "Doping only moves the Fermi level in the static crystal's bands, which is crude at 10²¹ per cm³. Phonon drag and polarons are left out, and whether the crystal can be so doped or so heated isn't calculated.", "The remaining notes are on the crystal's structure and ground state.", "The gap in r²SCAN+rVV10 is typically 20 to 30% too narrow, by our tests."], "structure": {"cell": {"a": 5.328, "c": 4.324}, "sites": [["Ba", "1a", 0, 0, 0], ["Y", "1d", 0.5, 0.5, 0.5], ["S", "2e", 0, 0.5, 0.5], ["F", "1c", 0.5, 0.5, 0]], "relaxed_in": "r²SCAN+rVV10", "starting_structure": "a calculated one from the Alexandria database"}, "values": {"net_doping_per_cm3": [1e+18, 1e+19, 1e+20, 1e+21], "seebeck_coefficient_microvolt_per_K": {"300 K": [460, 267, 106, 45], "600 K": [566, 370, 190, 91], "900 K": [645, 448, 261, 133]}, "seebeck_coefficient_with_scattering_by_density_of_states_microvolt_per_K": {"300 K": [401, 210, 59, 3], "600 K": [493, 297, 116, 13], "900 K": [552, 354, 166, 33]}, "seebeck_coefficient_by_axis_microvolt_per_K": {"a": {"300 K": [461, 267, 107, 46], "600 K": [568, 372, 192, 92], "900 K": [647, 450, 263, 134]}, "c": {"300 K": [450, 256, 91, -7], "600 K": [536, 339, 153, 35], "900 K": [596, 399, 210, 105]}}, "conductivity_over_relaxation_time_1e18_per_ohm_m_s": {"300 K": [0.046, 0.46, 4.2, 28], "600 K": [0.041, 0.4, 3.8, 28], "900 K": [0.035, 0.35, 3.4, 27]}, "conductivity_over_relaxation_time_by_axis_1e18_per_ohm_m_s": {"a": {"300 K": [0.065, 0.64, 5.9, 42], "600 K": [0.058, 0.57, 5.4, 41], "900 K": [0.051, 0.5, 4.9, 40]}, "c": {"300 K": [0.0093, 0.091, 0.75, 2.1], "600 K": [0.007, 0.069, 0.6, 2.1], "900 K": [0.0051, 0.05, 0.45, 2.2]}}, "fermi_level_below_the_valence_band_top_eV": {"300 K": [-0.07, -0.01, 0.09, 0.31], "600 K": [-0.21, -0.09, 0.06, 0.3], "900 K": [-0.37, -0.19, 0.0, 0.27]}, "conductivity_mass_in_electron_masses": {"300 K": [0.61, 0.61, 0.67, 0.99], "600 K": [0.69, 0.7, 0.74, 1.0], "900 K": [0.8, 0.8, 0.83, 1.0]}, "seebeck_mass_in_electron_masses": {"300 K": [0.77, 0.78, 0.83, 1.5], "600 K": [0.88, 0.88, 0.95, 1.6], "900 K": [1.1, 1.1, 1.1, 1.7]}, "highest_power_factor_over_relaxation_time_1e10_W_per_m_K2_s": {"300 K": 5.7, "600 K": 23, "900 K": 48}, "doping_at_that_power_factor_per_cm3": {"300 K": 1e+21, "600 K": 1e+21, "900 K": 1e+21}, "seebeck_coefficient_at_that_power_factor_microvolt_per_K": {"300 K": 45, "600 K": 91, "900 K": 133}, "with_a_coefficient_of_at_least_100_microvolt_per_K": {"highest_power_factor_over_relaxation_time_1e10_W_per_m_K2_s": {"300 K": 4.8, "600 K": 20}, "doping_at_that_power_factor_per_cm3": {"300 K": 7e+19, "600 K": 7e+20}, "seebeck_coefficient_at_that_power_factor_microvolt_per_K": {"300 K": 128, "600 K": 100}}, "gap_of_these_bands_eV": 2.86}, "ground_state": {"method": "r²SCAN+rVV10", "program": "dft", "energy_above_hull_meV_per_atom": 48, "magnetic_order": "none"}, "notes_on_the_results": {"notes": ["The bands are r²SCAN's, corrected by a fit to HSE06's own levels at 60 k-points. Near the edges the fit misses a point that is left out of it by about 1 meV, on average.", "The bands have a gap of 2.86 eV, against a gap of 2.33 eV in r²SCAN with spin–orbit coupling.", "Within 0.3 eV of their top, the valence bands have maxima at A (one valley). Valleys with a barrier of under 15 meV between them count as one.", "The highest power factor is sought among the dopings of 10¹⁷ to 10²¹ per cm³ that give the coefficient the carriers' own sign, and leave the Fermi level within 0.5 eV of the gap. At 300, 600 and 900 K it is still rising at one of those limits. At 300 and 600 K its coefficient is under 100 μV/K in size, so the carriers' own conduction of heat would leave a poor thermoelectric."]}, "run_times": {"this_property": ["r²SCAN single point, 2 runs (5 atoms): 7 s (72 k-points) and 10 s (300 k-points) on 4 vCPUs (AMD EPYC).", "r²SCAN single point with band energies, 2 runs (5 atoms, 72 k-points): 7 s (bands at 6 k-points) and 8 s (bands at 59 k-points) on 4 vCPUs (AMD EPYC).", "r²SCAN+SOC single point with band energies, 3 runs (5 atoms, 72 k-points): from 12 s (bands at 4 k-points) to 26 s (bands at 42 k-points) on 4 vCPUs (Intel Xeon), summing to 54 s.", "r²SCAN+SOC single point with band energies, 2 runs (5 atoms, 72 k-points): 7 s (bands at 60 k-points) and 11 s (bands at 89 k-points) on 16 vCPUs (Intel Xeon).", "Gaussian-process model of a hybrid's correction to the bands, 3 runs: 1 s each on 4 vCPUs (AMD EPYC), summing to 3 s.", "HSE06+SOC single point with band energies, 2 runs (5 atoms, 54 k-points, light settings): 34 s (bands at 28 k-points) and 41 s (bands at 20 k-points) on 16 vCPUs (Intel Xeon).", "BoltzTraP2, band interpolation and Boltzmann transport (5 atoms, 6 bands, 155 irreducible k-points): 5 s on 4 vCPUs (AMD EPYC).", "BoltzTraP2, band interpolation and search for valleys (5 atoms, 6 bands, 155 irreducible k-points): 2 s on 4 vCPUs (AMD EPYC).", "Together these used 31 vCPU-minutes."]}}